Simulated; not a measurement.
{"material": "amorphous SiO₂/largely crystalline HfO₂ with an oxide layer of 50% Ba and 50% Nb", "family": "dipole layers between amorphous silica and largely crystalline hafnia", "design": {"dopant": "Ba", "codopant": "Nb", "share": 50}, "added_cations_1e14_per_cm2": {"Ba": 3.63, "Nb": 3.63}, "method": "Learned potentials made this structure. NEP89 quenched the two films, and PET-MAD relaxed them, and then, with every mass set to 25 u, melted the middle of the stack at 5000 K, held it at 3200 K for 4.5 ps, cooled it to 1400 K in 9 ps and then to 100 K, and relaxed it. r²SCAN at 500 eV (PAW, Γ point, dipole correction) then relaxed it for up to 12 steps, towards 0.12 eV/Å. Atoms tagged 0 stayed where the potentials put them, and those tagged 2 moved as one body. The undoped stacks' and crystalline oxides' values were calculated beforehand in the DFT code, with the same PAW files. A threshold shift is the vacuum step of a blank, which is the same stack with a layer of HfO₂, less this stack's.", "check_against_measurements": "This method missed its check: for six elements, differences between mean shifts were 0.32 V off, where 0.25 was allowed and predicting no change gives 0.44. That supports a large change's direction, and not its size. The other quantities are unchecked. No measured shift was compared for Ba. No measured shift was compared for Nb.", "limits": "There is no silicon channel, gate metal or fixed charge, and the layer was put at the interface by hand. The potentials have no explicit long-range electrostatics. PET-MAD's energies favour large dipoles more than r²SCAN's do, so it probably exaggerates differences between layers. The slab's free faces can set its gap. The melt's height is fixed by an assumed volume for each oxide, which the added thickness mostly repeats.", "note": "This is one small glass. Its step scatters from glass to glass by 0.6 to 1.2 V, depending on the layer, so only the mean of many is a prediction. A state's shares are as the DFT code divides it among the atoms, and another division would give other shares.", "zero_of_the_shifts": "The blank only adds HfO₂ to HfO₂, which should shift nothing, yet its vacuum step lies 0.26 ± 0.05 V from that of the stack with no layer, for an unknown cause. So the zero of these shifts is unsure by about that much, and those from the blank were mostly more negative than the measured ones.", "threshold_shift_of_all_cells_V": {"mean": -0.804, "standard_error": 0.074, "cells": 128, "mean_from_the_stack_with_no_layer": -0.539}, "r2SCAN": {"vacuum_step_hafnia_less_silica_eV": -1.092, "slab_gap_eV": 3.853, "highest_filled_state_shares": {"O": 0.94, "Si": 0.0, "Hf": 0.02, "Ba": 0.01, "Nb": 0.02}, "lowest_empty_state_shares": {"O": 0.32, "Si": 0.01, "Hf": 0.04, "Ba": 0.01, "Nb": 0.63}, "threshold_shift_V": 0.123, "largest_force_left_eV_per_angstrom": 0.094, "dopants": {"Ba": {"effective_coordination_number": 6.44, "oxygen_bond_angstrom": 2.721, "share_of_its_oxygens_on_Si": 0.29, "share_of_its_oxygens_on_Hf": 0.43}, "Nb": {"effective_coordination_number": 4.7, "oxygen_bond_angstrom": 1.937, "share_of_its_oxygens_on_Si": 0.25, "share_of_its_oxygens_on_Hf": 0.45}}, "Si_O_Si_bridges": 45, "oxygens_on_one_Si": 6, "O_O_bonds": 0}, "structure_from_the_learned_potentials": {"cell_angstrom": [10.5, 10.5, 30.0], "elements": "O O O Si O O Si O O Si Si Si O O Si Si O Si O Si O Si Si Si O O Si O Si O O O Si Si O O Si O O Si O O Si O O O O O O O O O O Si O Si Si O O Si O O O O O O O O Si O O O O Hf Hf O O O O O O O O Hf Hf O O Hf O O O Hf O O O O Hf Hf O O O O Hf O Hf O O O Hf O Hf Hf O O O O O Hf Hf Hf O O O Hf Hf O O Hf O Hf O O O Hf O Hf O O O O Hf O Hf O Ba Ba O O O O O O O O Ba O Nb O O Nb O O Nb Ba Nb O", "tags": "0110111100111100010000100000110111010111101111010000110011100111100010102121122122212112121111111122221112222122121112211221221112222211211222111111111111111111111111", "positions_angstrom": [[9.99, 1.163, 5.483], [7.499, 1.03, 10.948], [7.874, 3.976, 19.107], [6.334, 0.602, 7.273], [10.342, 8.333, 9.467], [8.11, 6.974, 12.438], [8.149, 2.524, 11.106], [1.411, 9.907, 11.226], [8.33, 4.993, 7.976], [7.31, 4.896, 9.24], [0.044, 1.758, 9.443], [4.276, 9.079, 9.774], [7.411, 8.76, 10.67], [9.65, 2.649, 10.477], [10.016, 8.405, 7.864], [2.273, 7.023, 7.093], [2.165, 5.665, 6.195], [7.082, 7.26, 11.218], [5.89, 4.426, 8.559], [10.462, 2.546, 6.272], [2.137, 4.033, 8.265], [7.879, 7.685, 6.05], [3.884, 1.486, 13.447], [8.198, 4.75, 6.359], [9.816, 9.944, 7.363], [5.176, 10.099, 6.721], [4.969, 8.501, 6.943], [7.59, 0.715, 6.255], [6.815, 2.801, 13.87], [7.298, 6.319, 9.947], [8.616, 7.689, 7.488], [5.355, 2.267, 13.357], [1.435, 5.544, 12.272], [10.468, 9.483, 10.626], [2.608, 6.528, 8.618], [7.438, 3.734, 10.329], [9.007, 10.452, 6.038], [2.84, 2.445, 14.255], [3.915, 5.282, 10.314], [6.866, 10.236, 10.226], [3.316, 1.14, 11.923], [3.49, 7.952, 6.499], [4.052, 6.534, 11.367], [5.608, 6.826, 11.879], [9.928, 0.286, 9.815], [3.631, 7.964, 10.74], [8.546, 9.016, 5.286], [1.14, 4.342, 13.296], [6.987, 0.029, 8.638], [0.841, 7.789, 7.142], [8.214, 6.169, 5.516], [1.482, 3.083, 5.912], [3.184, 10.243, 9.458], [9.554, 7.677, 12.895], [6.249, 7.796, 6.205], [5.566, 3.624, 7.16], [2.496, 5.148, 9.459], [6.717, 4.206, 14.693], [1.589, 1.746, 9.964], [2.477, 4.132, 6.68], [10.492, 2.224, 7.855], [7.91, 2.865, 12.66], [9.375, 7.98, 14.454], [5.322, 10.01, 10.604], [2.96, 6.178, 12.53], [5.664, 2.043, 7.473], [4.088, 3.887, 6.532], [4.992, 8.235, 8.532], [2.43, 0.556, 10.692], [6.736, 4.058, 6.112], [1.39, 5.121, 10.666], [9.41, 3.754, 5.929], [3.573, 0.407, 22.7], [8.89, 0.317, 20.452], [2.161, 5.664, 23.185], [2.333, 5.871, 16.669], [2.291, 9.134, 20.91], [8.782, 2.165, 24.664], [8.784, 9.161, 24.666], [10.377, 5.649, 20.931], [1.046, 0.414, 22.9], [6.297, 3.915, 22.9], [0.724, 9.165, 24.712], [6.62, 5.683, 18.766], [10.078, 0.413, 24.292], [1.858, 8.611, 17.235], [10.084, 0.058, 18.46], [2.162, 9.164, 23.185], [0.056, 1.501, 14.111], [8.783, 5.665, 24.667], [10.111, 9.183, 20.616], [9.174, 3.953, 20.586], [7.624, 2.186, 21.039], [9.768, 3.972, 15.379], [7.791, 5.708, 20.967], [7.257, 0.364, 19.112], [3.81, 7.61, 20.679], [6.529, 2.377, 19.267], [8.825, 7.408, 22.707], [3.532, 9.162, 24.658], [8.826, 0.409, 22.709], [0.723, 2.165, 24.713], [1.04, 9.208, 19.008], [4.911, 8.875, 17.828], [1.309, 5.595, 19.474], [6.298, 0.416, 22.899], [3.572, 3.911, 22.702], [1.044, 3.914, 22.897], [4.825, 7.414, 24.286], [7.812, 5.381, 16.9], [7.413, 9.165, 23.192], [2.16, 2.165, 23.184], [7.616, 9.078, 21.036], [5.971, 2.164, 24.713], [2.695, 5.634, 21.071], [2.017, 0.585, 19.016], [5.064, 6.103, 17.413], [4.825, 0.413, 24.285], [10.078, 3.913, 24.291], [0.418, 2.073, 18.365], [0.037, 4.098, 18.895], [1.047, 7.413, 22.899], [6.298, 7.415, 22.901], [3.707, 3.728, 20.569], [4.825, 3.914, 24.286], [5.972, 5.663, 24.714], [2.754, 7.162, 19.079], [6.323, 8.967, 19.301], [5.53, 7.056, 19.946], [7.412, 2.165, 23.191], [3.53, 2.162, 24.655], [3.532, 5.665, 24.656], [0.725, 5.663, 24.711], [10.077, 7.413, 24.291], [6.633, 9.541, 15.674], [9.078, 7.355, 20.533], [3.574, 7.41, 22.7], [2.43, 2.198, 21.149], [0.086, 7.24, 18.948], [8.822, 3.912, 22.709], [7.412, 5.665, 23.193], [5.972, 9.166, 24.713], [3.339, 0.482, 20.53], [4.078, 8.071, 15.515], [9.042, 10.471, 15.714], [6.443, 6.797, 14.934], [1.296, 2.537, 16.561], [9.7, 9.009, 11.97], [9.132, 2.264, 17.328], [7.779, 7.504, 18.865], [7.565, 1.964, 15.061], [6.41, 2.998, 17.344], [4.176, 0.125, 14.283], [5.436, 4.251, 19.711], [10.316, 6.434, 16.292], [4.792, 9.461, 20.546], [8.021, 3.511, 16.37], [4.655, 0.949, 16.945], [2.604, 4.016, 18.994], [4.886, 9.955, 15.997], [4.715, 1.868, 20.012], [10.047, 2.02, 20.298], [0.847, 2.939, 14.692], [3.899, 3.489, 16.66], [3.409, 7.302, 17.099], [0.304, 6.688, 12.552]]}, "structure_after_r2SCAN": {"cell_angstrom": [10.5, 10.5, 30.0], "elements": "O O O Si O O Si O O Si Si Si O O Si Si O Si O Si O Si Si Si O O Si O Si O O O Si Si O O Si O O Si O O Si O O O O O O O O O O Si O Si Si O O Si O O O O O O O O Si O O O O Hf Hf O O O O O O O O Hf Hf O O Hf O O O Hf O O O O Hf Hf O O O O Hf O Hf O O O Hf O Hf Hf O O O O O Hf Hf Hf O O O Hf Hf O O Hf O Hf O O O Hf O Hf O O O O Hf O Hf O Ba Ba O O O O O O O O Ba O Nb O O Nb O O Nb Ba Nb O", "tags": "0110111100111100010000100000110111010111101111010000110011100111100010102121122122212112121111111122221112222122121112211221221112222211211222111111111111111111111111", "positions_angstrom": [[9.99, 1.163, 5.483], [7.536, 1.054, 10.913], [8.253, 3.678, 18.608], [6.334, 0.602, 7.273], [10.354, 8.33, 9.46], [8.256, 6.881, 12.255], [8.223, 2.533, 11.058], [1.501, 9.909, 11.136], [8.33, 4.993, 7.976], [7.31, 4.896, 9.24], [0.084, 1.75, 9.418], [4.308, 9.066, 9.767], [7.494, 8.795, 10.671], [9.712, 2.669, 10.426], [10.016, 8.405, 7.864], [2.273, 7.023, 7.093], [2.165, 5.665, 6.195], [7.15, 7.276, 11.138], [5.89, 4.426, 8.559], [10.462, 2.546, 6.272], [2.137, 4.033, 8.265], [7.879, 7.685, 6.05], [4.073, 1.328, 13.196], [8.198, 4.75, 6.359], [9.816, 9.944, 7.363], [5.176, 10.099, 6.721], [4.969, 8.501, 6.943], [7.59, 0.715, 6.255], [6.974, 2.671, 13.78], [7.281, 6.362, 9.844], [8.616, 7.689, 7.488], [5.568, 2.054, 13.207], [1.568, 5.507, 12.235], [10.536, 9.486, 10.602], [2.608, 6.528, 8.618], [7.483, 3.75, 10.32], [9.007, 10.452, 6.038], [3.039, 2.31, 13.974], [3.986, 5.299, 10.264], [6.895, 10.249, 10.225], [3.486, 1.146, 11.669], [3.49, 7.952, 6.499], [4.136, 6.539, 11.335], [5.695, 6.844, 11.82], [9.967, 0.288, 9.819], [3.659, 7.963, 10.738], [8.546, 9.016, 5.286], [1.306, 4.314, 13.256], [6.987, 0.029, 8.638], [0.841, 7.789, 7.142], [8.214, 6.169, 5.516], [1.482, 3.083, 5.912], [3.243, 10.208, 9.336], [9.654, 7.599, 12.786], [6.249, 7.796, 6.205], [5.566, 3.624, 7.16], [2.551, 5.141, 9.44], [6.759, 4.032, 14.609], [1.644, 1.733, 9.861], [2.477, 4.132, 6.68], [10.492, 2.224, 7.855], [8.079, 2.882, 12.602], [9.421, 7.813, 14.348], [5.36, 9.973, 10.608], [3.074, 6.142, 12.503], [5.664, 2.043, 7.473], [4.088, 3.887, 6.532], [4.992, 8.235, 8.532], [2.505, 0.546, 10.549], [6.736, 4.058, 6.112], [1.465, 5.08, 10.648], [9.41, 3.754, 5.929], [3.924, 0.14, 22.265], [9.234, 0.018, 20.024], [2.512, 5.397, 22.75], [2.61, 5.618, 16.35], [2.62, 8.879, 20.503], [9.133, 1.898, 24.229], [9.134, 8.894, 24.23], [10.712, 5.388, 20.489], [1.397, 0.147, 22.464], [6.648, 3.648, 22.465], [1.075, 8.898, 24.276], [6.943, 5.422, 18.423], [10.428, 0.146, 23.857], [2.204, 8.388, 16.814], [10.401, -0.256, 18.1], [2.513, 8.896, 22.75], [0.258, 1.333, 13.74], [9.134, 5.398, 24.232], [10.457, 8.882, 20.225], [9.529, 3.67, 20.145], [7.977, 1.935, 20.617], [9.976, 3.708, 15.175], [8.125, 5.424, 20.489], [7.576, 0.092, 18.697], [4.14, 7.359, 20.262], [6.835, 2.083, 18.906], [9.176, 7.141, 22.272], [3.883, 8.894, 24.223], [9.176, 0.142, 22.274], [1.074, 1.898, 24.278], [1.39, 8.895, 18.617], [5.253, 8.632, 17.382], [1.659, 5.328, 19.035], [6.649, 0.149, 22.464], [3.923, 3.644, 22.266], [1.395, 3.647, 22.462], [5.176, 7.147, 23.851], [8.134, 5.191, 16.623], [7.764, 8.898, 22.757], [2.511, 1.898, 22.749], [7.951, 8.816, 20.608], [6.322, 1.897, 24.278], [3.03, 5.376, 20.635], [2.339, 0.29, 18.601], [5.354, 5.867, 17.08], [5.176, 0.146, 23.85], [10.428, 3.646, 23.856], [0.764, 1.739, 18.032], [0.416, 3.78, 18.526], [1.398, 7.146, 22.464], [6.649, 7.148, 22.466], [4.049, 3.469, 20.145], [5.176, 3.646, 23.851], [6.323, 5.396, 24.279], [3.041, 6.973, 18.684], [6.643, 8.716, 18.873], [5.868, 6.821, 19.564], [7.763, 1.898, 22.756], [3.881, 1.895, 24.22], [3.883, 5.398, 24.221], [1.076, 5.396, 24.276], [10.428, 7.146, 23.856], [6.836, 9.416, 15.149], [9.413, 7.087, 20.09], [3.925, 7.142, 22.265], [2.754, 1.943, 20.712], [0.399, 6.968, 18.502], [9.173, 3.645, 22.274], [7.763, 5.398, 22.758], [6.323, 8.899, 24.278], [3.657, 0.223, 20.111], [4.362, 7.786, 15.104], [9.274, 10.287, 15.402], [6.777, 6.612, 14.742], [1.561, 2.236, 16.232], [9.817, 8.99, 11.967], [9.434, 1.944, 17.083], [8.097, 7.272, 18.443], [7.813, 1.818, 14.892], [6.616, 2.762, 17.052], [4.261, -0.107, 13.909], [5.837, 3.981, 19.441], [10.618, 6.172, 15.892], [5.104, 9.213, 20.096], [8.327, 3.274, 16.255], [4.893, 0.73, 16.512], [2.996, 3.798, 18.56], [5.105, 9.735, 15.575], [5.013, 1.602, 19.572], [10.394, 1.724, 19.946], [1.064, 2.717, 14.432], [4.232, 3.318, 16.215], [3.715, 7.058, 16.696], [0.439, 6.65, 12.508]]}, "run_times": ["melt and quench of 2 cells with the learned potential PET-MAD, 64 runs (166 atoms): 2,887 to 5,037 s each on 4 vCPUs (AMD EPYC, Intel Xeon).", "r²SCAN relaxation, 128 runs (166 atoms): 111 to 1,310 s each on 16 vCPUs (AMD EPYC, Intel Xeon).", "HSE06 single point, 4 runs (166 atoms): 377 to 458 s each on 16 vCPUs (AMD EPYC)."]}